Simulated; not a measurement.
{"formula": "CuZn11Ga17", "space_group": "Cm", "property": "Bader charges", "method": {"name": "r²SCAN, with Bader's analysis of the density", "program": "our DFT code", "known_error": "In our tests on over 100 crystals, our DFT code's and VASP's mean charges of an element differed by 0.01 e in the median, and by about 0.3 e at most, in perchlorates, where our DFT code's match a calculation with all the electrons."}, "notes": ["Sites are numbered by element in the order of the structure's list, and are given only where an element's atoms differ by 0.05 e or more.", "A Bader charge is not an oxidation state: in a salt it's usually smaller, and in an alloy it also counts how the atoms share the space.", "Our own script averages the atoms' charges, and gives any maximum of the density on a bond between two like atoms of a non-metal or metalloid to those atoms.", "Electrons between the atoms, as in an electride, count as an atom's unless the density has a maximum there."], "caution": "The crystal's structure or ground state is in some doubt; see the notes after the results.", "structure": {"cell": {"a": 9.877, "b": 14.06, "c": 8.557, "beta": 125.38}, "sites": [["Cu", "2a", -0.0026, 0, -0.0088], ["Zn", "2a", 0.1908, 0, 0.3524], ["Zn", "4b", 0.0068, 0.3992, 0.187], ["Zn", "4b", 0.0682, 0.1202, 0.5584], ["Zn", "4b", 0.1045, 0.3022, 0.9871], ["Zn", "4b", 0.2122, 0.4061, 0.7955], ["Zn", "4b", 0.283, 0.2964, 0.3612], ["Ga", "2a", 0.2135, 0, 0.9276], ["Ga", "2a", 0.3073, 0, 0.705], ["Ga", "2a", 0.5052, 0, 0.4645], ["Ga", "2a", 0.605, 0, -0.0089], ["Ga", "2a", 0.8016, 0, 0.3906], ["Ga", "4b", 0.1006, 0.2982, 0.4938], ["Ga", "4b", 0.2369, 0.1382, 0.1756], ["Ga", "4b", 0.2925, 0.2138, 0.8852], ["Ga", "4b", 0.3806, 0.1606, 0.6061], ["Ga", "4b", 0.4564, 0.3566, 0.774], ["Ga", "4b", 0.402, 0.399, 0.1769]], "relaxed_in": "r²SCAN", "starting_structure": "a calculated one from the Alexandria database"}, "values": {"mean_charges_e": {"Cu": -0.22, "Zn": -0.01, "Ga": 0.02}, "charges_of_unlike_sites_e": {"Zn1": 0.01, "Zn2": -0.02, "Zn3": -0.03, "Zn4": -0.03, "Zn5": -0.01, "Zn6": 0.03, "Ga1": 0.07, "Ga2": -0.13, "Ga3": 0.06, "Ga4": -0.08, "Ga5": 0.01, "Ga6": 0.01, "Ga7": 0.04, "Ga8": 0.06, "Ga9": 0.04, "Ga10": 0.05, "Ga11": 0.0}, "mean_basin_volumes_Å3": {"Cu": 14.2, "Zn": 15.3, "Ga": 17.8}}, "ground_state": {"method": "r²SCAN", "program": "our DFT code", "energy_above_hull_meV_per_atom": 99, "magnetic_order": "none"}, "notes_on_the_results": {"notes": ["The remaining notes are on the crystal's structure and ground state.", "The crystal's relaxation moved far from the starting structure."]}, "run_times": {"this_property": ["Our DFT code, r²SCAN single point with Bader charges (29 atoms, 192 k-points): 4.5 min on 16 vCPUs (Intel Xeon)."]}}